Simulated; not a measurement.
{"what": "the F 1s, Si 2p and O 1s XPS lines at a defect", "defect": "a dangling bond on Si, backed by two O and one Si", "passivant": "F", "place": "1.4 Å into the amorphous SiO₂ from interface 1, Si(111) under SiO₂", "stack": "SiO₂ on Si(111)", "model": "The clean cell has 273 atoms and is 11.5 × 13.3 Å in the plane. It repeats 18 Å of Si and 12 Å of amorphous SiO₂, with no vacuum. In the plane the Si has r²SCAN's lattice constant (a = 5.444 Å). The film is one small, fully bonded network of about 2.3 g/cm³, which stands in for the glass. The channel's atoms with one, two and three bonds to O number 10, 1 and 0 at interface 1, and 10, 0 and 0 at interface 2. The cell is one of 48 networks that were annealed by switching bonds under a model of springs, with six H atoms on chosen sorts of site. The learned potential PET-MAD relaxed the lowest, and r²SCAN chose among eight for a low energy, a clean gap, a small field in the channel and a usual density. The cell was aged until 47 anneals and pushes with PET-MAD proposed nothing that r²SCAN put 0.01 eV lower. r²SCAN then relaxed its atoms and its period. A real interface has many local structures, and this is only one.", "method": "XPS binding energies by ΔSCF in VASP 6.6.1, with plane waves to 420 eV and PAW potentials, in the screened hybrid HSE06, the meta-GGA r²SCAN and the GGA PBEsol, each self-consistent. A binding energy is the total energy with one core electron taken from one atom, less the ground state's, with the atoms held. The valence electrons relax about the hole. The hole is spherical and has no spin, and the other core electrons are frozen, so there are no multiplets, spin–orbit splittings, satellites or widths. The structures were relaxed beforehand in our DFT code's HSE06. The runs have the one k-point (¼, ¼, ¼). The electron leaves the cell, and the hole's periodic images are removed by this study's own solution of Komsa and Pasquarello's model, with the layers' calculated optical permittivities. That leaves a lone hole at its nearest interface, with the thick layer on each side going on for ever, and with any layer of under 8.5 Å between them as it is. No layer has free carriers. The defect has the lowest form that a search found near its site, from starts that were built by rule or proposed by learned potentials. It's named as it was built, and its bonds show what it became. Only a few of the added and near atoms have a hole. Most near ones were picked for a bond to an added atom or for the largest change of their potential in our DFT code, so they aren't typical. Each charge has the spin that a search for lower electronic states found in our DFT code, and keeps it with the hole. Of the charges that stayed at the defect, those given are up to three that HSE06 has lowest as the Fermi level crosses the gap of Si, with the one at its top, and the neutral one of a bare O vacancy. None under −4 was tried, and those over +4 only for some impurities and added protons. The defect's own images are removed by that model too, with static permittivities, and its cell is lined up with the clean stack at the far atoms. The PAW files are F, H, O and Si_GW. VASP's warning from BRMIX comes once, as a charged cell's run starts from neutral atoms' densities, and is harmless there. Where mixing didn't settle, a run went on by direct minimisation, and any error from FEXCP is that first try's.", "known_errors": "Against measurements, this study's HSE06 values (r²SCAN's at metals) were off on average by 0.32 eV (28.4%) in 55 shifts of atoms at interfaces or defects (with the right sign in 50 of the 51 of 0.3 eV or more), 0.33 eV (12.1%) in 16 shifts between layers (with the right sign in 16 of the 16 of 0.3 eV or more) and 0.42 eV (42% of a typical shift of 1 eV) in 38 lines counted from another element's or from a metal's Fermi level. Our marks are 25% with nine right signs in ten for each of the first two groups, and 0.5 eV for the third. By those, the first misses. Without GeO₂'s values, whose miss led us to change Ge's PAW file, the first group was 0.29 eV (26.6%) off, and the first misses. 49 more measured values have no calculated one. A measured peak's assignment to a bonding is itself often inferred, and some were measured on another shell, as Ga's and Ge's 3d. Of the shifts in the first two groups, Si's 36 were 0.20 eV (10.8%) off; O's 12 were 0.50 eV (32.1%) off. As a test of the frozen core, HSE06's shifts between gas molecules were set against all-electron ΔSCF in PySCF: F 1s was, on average over 9 shifts, 0.05 eV (3%) off, mostly too large; Si 2p was, on average over 5 shifts, 0.26 eV (12%) too large; O 1s was, on average over 15 shifts, 0.02 eV (1%) off. In r²SCAN, a cell of twice the area moved six shifts in three clean stacks by up to 0.04 eV (4% of a shift of 1 eV), and a 4 × 4 mesh of k-points by up to 0.01. A shift between two layers includes this model's interface dipole. Its error can only be judged from the band offsets, which have the functional's own error too. In our DFT code's HSE06 its barrier for holes from Si into amorphous SiO₂, as a mean over its interfaces, is 0.90 eV (20%) under the median of 4 laboratories' measurements. Over this study's defects the size checks average 0.02, 0.03 and 0.07 eV at charges 0, ±1 and ±2 (about 9, 3 and 6% of the initial-state changes), though far-reaching forms have none. At ±3 and ±4, where few have one, the correction for the defect's images averages 0.4 eV (25%). No higher charge has one, so those are the least sure. ", "conventions": "A shift is positive where the binding energy is higher, and counts from a layer's mean line in the clean stack: Si 2p from that of the Si and O 1s from that of the amorphous SiO₂. A mean line is that of the layer's regular inner atoms, with their mean initial state and the mean screening of up to three of them. A shift's initial-state part is that of the core's Kohn–Sham level in the ground state, and its final-state part is the rest, which comes from how the hole is screened. Each binding energy is calculated as a difference from the same line in a gas, and put on an absolute scale by the measured F 1s at 694.23 eV in HF (as given in Huang, J. Chem. Theory Comput., 20, 7990, 2024), Si 2p at 107.3 eV in SiH₄ (as given in Ozaki, arXiv:1607.05544, 2016) and O 1s at 539.9 eV in H₂O (as given in Huang, J. Chem. Theory Comput., 20, 7990, 2024). A shift uses no measured value. The valence edge of Si is its bulk's, at the layer's middle in the clean stack, in each functional's own bands, and a crystal's includes spin–orbit coupling. Its distance from this cell's last filled level is our DFT code's, with r²SCAN's for PBEsol. A measurement from the Fermi level is higher by that level's height over the edge. An IAO charge is an atom's charge in our DFT code's intrinsic atomic orbitals, in HSE06, without the hole. Atoms keep their numbers in the clean stack. A depth counts from the plane that divides two layers, which an interface's own atoms can lie on either side of. Both interfaces are Si(111) under SiO₂. Added atoms follow the last. A change is an atom's binding energy with the defect, less its own in the clean stack. Places in Å count from the defect's centre, with z across the layers.", "mean_lines_of_the_clean_stack": [{"line": "Si 2p", "layer": "Si", "inner_atoms": 96, "of_which_a_hole_counts_in_the_mean": 1, "shift_eV": "the zero", "Si 2p binding energy from the valence edge of Si, eV": {"HSE06": 99.15, "r²SCAN": 99.3, "PBEsol": 99.62}, "standard_deviation_of_their_initial_state_shifts_in_PBEsol_eV": 0.06, "slope_of_the_layer's_initial_state_shifts_along_z_in_PBEsol_eV_per_nm": 0.0, "part of the line that is screening by the other layers, in the continuum model, eV": 0.03}, {"line": "Si 2p", "layer": "amorphous SiO₂", "inner_atoms": 20, "of_which_a_hole_counts_in_the_mean": 3, "shift_eV": {"HSE06": 3.85, "r²SCAN": 3.96, "PBEsol": 3.58}, "Si 2p binding energy from the valence edge of Si, eV": {"HSE06": 103.0, "r²SCAN": 103.26, "PBEsol": 103.21}, "standard_deviation_of_their_initial_state_shifts_in_PBEsol_eV": 0.15, "slope_of_the_layer's_initial_state_shifts_along_z_in_PBEsol_eV_per_nm": 0.16, "part of the line that is screening by the other layers, in the continuum model, eV": -0.21}, {"line": "O 1s", "layer": "amorphous SiO₂", "inner_atoms": 45, "of_which_a_hole_counts_in_the_mean": 3, "shift_eV": "the zero", "O 1s binding energy from the valence edge of Si, eV": {"HSE06": 532.16, "r²SCAN": 532.48, "PBEsol": 532.66}, "standard_deviation_of_their_initial_state_shifts_in_PBEsol_eV": 0.13, "slope_of_the_layer's_initial_state_shifts_along_z_in_PBEsol_eV_per_nm": 0.16, "part of the line that is screening by the other layers, in the continuum model, eV": -0.2}], "the_same_atoms_in_the_clean_stack": [{"atom": "Si146", "place": "1.4 Å into the amorphous SiO₂ from interface 1", "bonds_angstrom": {"H147": 1.48, "O256": 1.642, "O199": 1.651, "Si135": 2.342}, "iao_charge": 1.18, "Si 2p shift, eV": {"HSE06": 2.08, "r²SCAN": 2.16, "PBEsol": 1.89}, "parts_of_PBEsol's_shift_eV": {"initial_state": 0.69, "final_state": 1.2}}, {"atom": "O152", "place": "4.5 Å into the amorphous SiO₂ from interface 1", "bonds_angstrom": {"H153": 0.957, "Si162": 1.62}, "bond_angles_degrees": [118], "iao_charge": -0.85, "O 1s shift, eV": {"HSE06": 0.42, "r²SCAN": 0.42, "PBEsol": 0.36}, "parts_of_PBEsol's_shift_eV": {"initial_state": 0.03, "final_state": 0.33}}], "with_the_defect": [{"charge": "0", "net_spin_moment_mu_B": 0, "Fermi levels at which our DFT code's HSE06 has it lowest of the charges that stayed at the defect, in eV over the valence edge of Si where that layer comes nearest, in a gap of 1.13 eV": [0.0, 1.13], "place": "1.6 Å into the amorphous SiO₂ from interface 1", "new_bonds_angstrom": {"Si146–F274": 1.61}, "atoms_with_a_hole": [{"atom": "F274", "which": "added", "place": "1.8 Å into the amorphous SiO₂ from interface 1", "bonds_angstrom": {"Si146": 1.61}, "iao_charge": -0.54, "F 1s binding energy from the valence edge of Si, eV": {"HSE06": 685.84, "r²SCAN": 686.21, "PBEsol": 686.27}}, {"atom": "Si146", "which": "bonded to the added F", "place": "1.3 Å into the amorphous SiO₂ from interface 1", "bonds_angstrom": {"F274": 1.61, "O256": 1.627, "O199": 1.63, "Si135": 2.321}, "iao_charge": 1.52, "Si 2p shift, eV": {"HSE06": 3.09, "r²SCAN": 3.15, "PBEsol": 2.81}, "parts_of_PBEsol's_shift_eV": {"initial_state": 1.46, "final_state": 1.35}, "change_eV": {"HSE06": 1.01, "r²SCAN": 0.99, "PBEsol": 0.92}, "parts_of_PBEsol's_change_eV": {"initial_state": 0.77, "final_state": 0.15}}, {"atom": "O152", "which": "3.1 Å from the defect's centre", "place": "4.5 Å into the amorphous SiO₂ from interface 1", "bonds_angstrom": {"H153": 0.961, "Si162": 1.612}, "bond_angles_degrees": [115], "iao_charge": -0.85, "O 1s shift, eV": {"HSE06": -0.03, "r²SCAN": -0.03, "PBEsol": -0.11}, "parts_of_PBEsol's_shift_eV": {"initial_state": -0.35, "final_state": 0.24}, "change_eV": {"HSE06": -0.45, "r²SCAN": -0.45, "PBEsol": -0.47}, "parts_of_PBEsol's_change_eV": {"initial_state": -0.39, "final_state": -0.08}}], "near_atoms_angstrom": {"F274": [0.57, -0.52, 0.24], "Si146": [-0.57, 0.52, -0.24], "O256": [-0.07, 1.93, 0.4], "O199": [-1.97, -0.09, 0.32], "H153": [0.82, 0.02, 2.04], "Si135": [-0.68, 0.53, -2.56], "O152": [0.73, 0.32, 2.95], "Si178": [-2.66, -1.56, 0.52], "Si174": [0.97, 3.19, 0.46], "O220": [-2.01, -2.2, 1.83], "O217": [-2.44, -2.47, -0.82], "O244": [0.91, -3.41, -0.97], "O235": [3.51, 1.05, -0.78], "Si126": [-0.65, -1.69, -3.32], "Si124": [1.25, 1.65, -3.29], "Si134": [1.19, -2.95, -2.54], "O271": [1.02, 3.93, -0.97], "Si129": [-2.72, 1.55, -3.18], "O232": [-2.64, 3.53, -0.73]}, "PBEsol's initial-state changes of the near atoms' lines, with no hole, eV": {"Si146 2p": 0.77, "O256 1s": 0.22, "O199 1s": 0.19, "Si135 2p": 0.18, "O152 1s": -0.39, "Si178 2p": 0.1, "Si174 2p": 0.13, "O220 1s": 0.04, "O217 1s": 0.05, "O244 1s": -0.02, "O235 1s": 0.03, "Si126 2p": 0.06, "Si124 2p": 0.07, "Si134 2p": 0.02, "O271 1s": 0.07, "Si129 2p": 0.05, "O232 1s": 0.04}}], "agreement_of_the_functionals_on_the_changes": {"margin": 0.1, "all methods": {"on_each_atom's_sign": {"agree": 2, "disagree": 0}, "on_each_pair's_order": {"agree": 1, "disagree": 0}}, "r²SCAN against HSE06": {"on_each_atom's_sign": {"agree": 2, "disagree": 0}, "on_each_pair's_order": {"agree": 1, "disagree": 0}, "mean_difference": -0.01, "mean_absolute_difference_as_percent_of_the_mean_size": 1.4, "mean_absolute_difference_in_changes_between_atoms_as_percent_of_their_mean_size": 1.4}, "PBEsol against HSE06": {"on_each_atom's_sign": {"agree": 2, "disagree": 0}, "on_each_pair's_order": {"agree": 1, "disagree": 0}, "mean_difference": -0.055, "mean_absolute_difference_as_percent_of_the_mean_size": 7.5, "mean_absolute_difference_in_changes_between_atoms_as_percent_of_their_mean_size": 4.8}}, "median minutes for one hole on 32 CPUs, with each functional starting from the last one's orbitals": {"PBEsol": 4.7, "r²SCAN": 5.6, "HSE06": 20.8}, "run_times": ["single points of the ground state in VASP, in PBEsol, then r²SCAN, then HSE06, 2 runs (273 atoms): 2,032 to 3,846 s each on 32 vCPUs (AMD EPYC).", "single points with a core hole in VASP, in PBEsol, then r²SCAN, then HSE06, 12 runs (273 atoms): 1,648 to 3,056 s each on 32 vCPUs (AMD EPYC, Intel Xeon)."]}